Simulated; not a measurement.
{"formula": "HgThV2O8", "space_group": "I-4m2", "property": "orbital make-up of the electronic states", "method": {"name": "r²SCAN, with Löwdin's projections of the states", "program": "our DFT code", "known_error": "In our tests on 61 crystals, our DFT code and VASP agreed within 0.05 eV on a centre and 1 point on a share nine times in ten, but another choice of orbitals often changes a share by 10 to 60% of itself, and typically moves a centre by 0.1 eV, or by 0.3 for an early metal's d and 0.7 for a metal's p."}, "notes": ["Our DFT code projects the states on free atoms' orbitals, made orthogonal by Löwdin's method, and our own script averages over energy, so counts and shares are approximate.", "A shell's centre is the mean energy of the middle 80% of its filled states, over all its element's atoms, and its marks are the means around their 10% and 90% points. Its count includes its share of the bonds, so a formally empty shell has one too.", "What a shell has below the lowest energy that is counted, as in the 2s bands of N, O and F, is left out, so its count can be short.", "Energies are from the valence-band top, and states are counted down to −12 eV, or −17 for Hg 5d. A shell may have gaps between its marks, so its centre is a mean and needn't be a level. Weight in a distant band can pull a mark far out, and the centre too.", "The shares of the highest filled and the lowest empty state are means over any states that are degenerate with them. Those within 0.3 eV can differ, since a flatter band nearby can outweigh that state.", "In reality the 5f states of Th are much changed by spin–orbit coupling and by correlation, which are left out, so their figures are only a rough guide.", "The d shell of Th is wide enough to take in part of the neighbours' states, so its weight in the filled states can be too high.", "The f shell of Th is empty in the free atom, so its count is mixed in from other states, and its weight in the filled states depends much on the projection.", "These states are calculated without spin–orbit coupling, which would split Hg 5d, Th 5f and Th 6d.", "The remaining notes are on the crystal's structure and ground state.", "In our tests on thirteen oxides of pentavalent V, the gap in r²SCAN was from 13% narrower than the measured one to 30% wider, and more often wider."], "caution": "Some of these results are doubtful; see the notes after them.", "structure": {"cell": {"a": 7.234, "c": 6.524}, "sites": [["Hg", "2a", 0, 0, 0], ["Th", "2c", 0, 0.5, 0.25], ["V", "2b", 0, 0, 0.5], ["V", "2d", 0, 0.5, 0.75], ["O", "8i", 0.1883, 0, 0.6576], ["O", "8i", 0.3203, 0, 0.0783]], "relaxed_in": "r²SCAN", "starting_structure": "a calculated one, made by putting other elements into a structure from the Materials Project or the Crystallography Open Database and relaxing it with the learned potential PET-OMat"}, "values": {"filled_shells": {"Hg 5d": {"electrons_per_atom": 9.9, "centre_eV": -4.18, "lower_mark_eV": -5.0, "upper_mark_eV": -1.4}, "Th 6d": {"electrons_per_atom": 1.3, "centre_eV": -2.75, "lower_mark_eV": -4.2, "upper_mark_eV": -0.9}, "Th 5f": {"electrons_per_atom": 0.6, "centre_eV": -1.73, "lower_mark_eV": -3.2, "upper_mark_eV": -0.4}, "V 3d": {"electrons_per_atom": 2.9, "centre_eV": -2.79, "lower_mark_eV": -4.1, "upper_mark_eV": -1.5}, "O 2p": {"electrons_per_atom": 4.8, "centre_eV": -1.8, "lower_mark_eV": -3.9, "upper_mark_eV": -0.3}}, "shares_within_0.3_eV_of_the_valence_band_top_percent": {"O 2p": 91, "Hg 5d": 5, "V 3d": 1, "Th 5f": 1, "the rest": 2}, "shares_within_0.3_eV_of_the_conduction_band_bottom_percent": {"V 3d": 44, "O 2p": 11, "the rest": 45}, "shares_of_the_highest_filled_state_percent": {"O 2p": 99, "the rest": 1}, "shares_of_the_lowest_empty_state_percent": {"V 3d": 41, "O 2p": 9, "Th 5f": 1, "the rest": 50}}, "ground_state": {"method": "r²SCAN", "program": "our DFT code", "energy_above_hull_meV_per_atom": 0, "magnetic_order": "none"}, "notes_on_the_results": {"notes": ["The rest of the states lies in shells that aren't named, such as most elements' outer s, or in no orbital, as between the atoms. At the conduction-band bottom it is so large that the named shells are a poor description. Most metals' empty p shells aren't projected on, so their neighbours' counts and shares take in part of that weight."]}, "run_times": {"this_property": ["Our DFT code, r²SCAN single point with density of states (12 atoms, 5×5×5 k-mesh, 12×12×12 k-mesh for the density of states): 13 s on 16 vCPUs (AMD EPYC)."]}}